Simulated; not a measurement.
{"formula": "BaAl2(P2O7)2", "space_group": "P-1", "property": "point defect", "of": {"defect": "interstitial O"}, "method": {"name": "HSE06 supercell at one k-point, with the atoms held where r²SCAN left them after a search in PBEsol, and corrected for its size", "program": "VASP 6.6.1, with our DFT code for the band gap and the permittivities, and pydefect 0.10.1 for the correction", "known_error": "This sort of defect wasn't checked systematically, but donors' levels deeper than 0.1 eV were 0.3 eV from measured ones on average, and anion vacancies' 0.5 eV; it binds localised holes less deeply than our study in r²SCAN, by up to 2 eV in the widest gaps."}, "notes": ["Charges from +2 to −2 were calculated, in a supercell of 84 atoms whose images lie 9.6 Å apart. There, at one mean-value k-point, away from Γ, VASP relaxed 16 defect structures with PBEsol, and then, with r²SCAN, the best at each charge that the defect held. A relaxation stops, often at its first step in the second functional, once it is predicted to gain under 4 meV more in the first or 8 meV in the second, and that gain is counted. One that runs out of steps may have up to 50 meV left. The size correction (after Kumagai and Oba) uses a static permittivity of 5.5 to 7.7 by axis.", "Each charge's spin was chosen at a k-point that splits degenerate levels, and in PBEsol unless another came close there, so a higher one may be the true one. Only its likeliest places were calculated, so a lower one may have been missed. Only the nearest neighbours are listed, so longer bonds may be left out.", "The remaining notes are on the crystal's structure and ground state.", "The gap in r²SCAN is typically 20 to 30% too narrow, by our tests."], "caution": "Some of these results are doubtful; see the notes after them.", "structure": {"cell": {"a": 6.041, "b": 6.088, "c": 7.778, "alpha": 96.59, "beta": 102.3, "gamma": 104.67}, "sites": [["Ba", "1a", 0, 0, 0], ["Al", "2i", 0.3775, 0.6907, 0.2293], ["P", "2i", 0.1808, 0.4648, 0.8073], ["P", "2i", 0.4881, 0.2444, 0.3372], ["O", "2i", 0.0747, 0.6762, 0.2627], ["O", "2i", 0.2259, 0.6382, 0.9772], ["O", "2i", 0.2464, 0.6144, 0.6593], ["O", "2i", 0.3238, 0.3692, 0.2371], ["O", "2i", 0.3328, 0.3001, 0.8288], ["O", "2i", 0.4293, 0.0077, 0.2225], ["O", "2i", 0.4789, 0.2409, 0.5271]], "relaxed_in": "r²SCAN", "starting_structure": "a guess, made by putting other elements into another crystal's structure, and relaxing or resizing it with learned potentials"}, "values": {"host_band_gap_eV": 7.47, "stable_charges": null, "transition_levels": [{"charges": "+1/0", "above_valence_band_eV": null, "below_conduction_band_eV": null}, {"charges": "0/-1", "above_valence_band_eV": null, "below_conduction_band_eV": null}, {"charges": "-1/-2", "above_valence_band_eV": 2.77, "below_conduction_band_eV": 4.71}]}, "ground_state": {"method": "r²SCAN", "program": "our DFT code", "energy_above_hull_meV_per_atom": 0, "magnetic_order": "none"}, "notes_on_the_results": {"notes": ["VASP then ran HSE06 on four of the defect's structures and on the perfect cell, with the atoms held. Those are the states that were stable in r²SCAN or might become so, and the hybrid hasn't tested any other charge. The valence-band top is the perfect cell's highest level, moved by r²SCAN's step from its k-point to the true top, and the gap of 7.5 eV is HSE06's by our DFT code.", "The study in r²SCAN has these doubts. The closed shell at a charge of 0 came out unstable beside a stable open one, from whose structure it wasn't started. So a lower form or spin of it may have been missed, and its energy and levels aren't settled. By this method a hole also traps itself in the perfect crystal, by 0.91 eV, so no more than the rest of its depth binds it to the defect. The hybrid ran only on its structures, so a level beside a charge of 0 isn't settled here either.", "As the Fermi level rises through the gap, the defect's charge seems to go from +1 to 0, then −1, then −2. (+1/0) isn't settled, and came out 1.93 eV above the valence-band top and 5.54 eV below the conduction-band bottom. (0/−1) isn't settled, and came out 2.75 eV above the valence-band top and 4.73 eV below the conduction-band bottom. (−1/−2) lies 2.77 eV above the valence-band top and 4.71 eV below the conduction-band bottom.", "Counting from the valence-band top, the study from r²SCAN's energies, in the same gap, has (+1/−1) unsettled at 1.77 eV; (−1/−2) at 3.83 eV. That study's energy at a charge of −1 isn't plain r²SCAN's, whose self-interaction tends to spread a carrier. The trapped hole's energy is taken from its orbital, as calculated in the same structure without that carrier. Not all of that study's levels are settled.", "At a charge of −2, it has 1 P at 1.50 Å, and one P atom has moved 0.9 Å towards it. At a charge of −1, with one unpaired electron and 67% of the atoms' spin on one O, it has 1 P at 1.58 Å, and one P atom has moved 0.8 Å towards it. At a charge of 0, it has 1 O at 1.45 Å and 1 P at 1.56 Å, and one O atom has moved 0.9 Å away from it. At a charge of +1, with one unpaired electron and 80% of the atoms' spin on one O, it has 1 O at 1.35 Å.", "At a charge of 0, HSE06 leaves a force of 0.9 eV/Å, net of any in the perfect cell, on an atom, so that state might gain up to some tenths of an eV by relaxing. With self-interaction taken out, the study in r²SCAN traps a hole 3.83 eV from the valence-band top, at a charge of −1. Methods can differ by half an eV or more on such a carrier, even on one structure.", "HSE06 often makes so wide a gap too narrow, by a few tenths of an eV or, in the widest, by over 2 eV, so levels may lie further from one edge or both than is given, and one just inside the true gap may be missed."]}, "run_times": {"this_property": ["Our DFT code, r²SCAN single point (21 atoms, 45 k-points): 14 s on 4 vCPUs (AMD EPYC).", "Our DFT code, HSE06 single point with band energies (21 atoms, 18 k-points, bands at 2 k-points): 75 s on 16 vCPUs (AMD EPYC).", "Our DFT code, r²SCAN single point with band energies (21 atoms, 80 k-points, bands at 4 k-points): 8 s on 16 vCPUs (AMD EPYC).", "Our DFT code, r²SCAN DFPT Γ-point phonons, permittivity and Born charges with their ground state (21 atoms, 45 k-points, further k-points of its own for the field's response): 46 s on 16 vCPUs (AMD EPYC).", "pydefect, finite-size charge corrections, 25 runs: 2 to 4 s each on 4 vCPUs (AMD EPYC), summing to 70 s.", "Its runs, timed or not, include those on the perfect crystal, and the semilocal search for the defect's structures."]}}